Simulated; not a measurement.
{"formula": "Ca3GeCl8", "space_group": "R-3m", "property": "spin–orbit splittings at the band edges", "method": {"name": "r²SCAN with spin–orbit coupling", "program": "dft", "known_error": "In our tests on 11 semiconductors with no atom heavier than tellurium, r²SCAN's split-off energies were typically 5% under the measured ones (in Carrier and Wei, arXiv:cond-mat/0403409), while its gaps are usually too narrow, and its spin splittings have had only one test against measurement (Sakano et al., arXiv:1205.3005)."}, "notes": ["The bands, and so the gap, were made self-consistent with spin–orbit coupling, with no atom moved.", "The crystal has an inversion, which with time reversal keeps every level twofold, so no band's spins are split.", "Coordinates of k are in the reciprocal axes of the conventional cell.", "The remaining notes are on the crystal's structure and ground state.", "The gap of a halide in r²SCAN+rVV10 is typically 25 to 35% too narrow, by our tests."], "values": {"r²SCAN_gap_without_the_coupling_eV": 3.99, "r²SCAN_gap_with_the_coupling_eV": 3.98, "valence_top_at": "zone-boundary point k = (0, 0.5, 1)", "conduction_bottom_at": "zone-boundary point k = (0, 0, 1.5)", "valence_spin_splitting_meV": 0, "valence_spin_splitting_coefficient_α_eV_Å": 0, "conduction_spin_splitting_meV": 0, "conduction_spin_splitting_coefficient_α_eV_Å": 0}, "structure": {"cell": {"a": 8.103, "c": 16.988}, "sites": [["Ca", "9d", 0.5, 0, 0.5], ["Ge", "3b", 0, 0, 0.5], ["Cl", "6c", 0, 0, 0.2485], ["Cl", "18h", 0.1637, 0.8363, 0.5823]], "relaxed_in": "r²SCAN+rVV10", "starting_structure": "a calculated one from the Alexandria database"}, "ground_state": {"method": "r²SCAN+rVV10", "program": "dft", "energy_above_hull_meV_per_atom": 43, "magnetic_order": "none"}, "notes_on_the_results": {"notes": ["Without the coupling, neither edge is a threefold level that lies clear of the other bands, so no split-off energy is given."]}, "run_times": {"this_property": ["r²SCAN single point, 2 runs (12 atoms): 6 s (3×3×3 k-mesh) and 10 s (5×5×5 k-mesh) on 4 vCPUs (Intel Xeon).", "r²SCAN single point with band energies, 2 runs (12 atoms, 3×3×3 k-mesh): 19 s (bands at 36 k-points) and 24 s (bands at 43 k-points) on 4 vCPUs (Intel Xeon).", "r²SCAN+SOC single point with band energies (12 atoms, 3×3×3 k-mesh, with a search for the band edges over many further k-points): 6 s on 16 vCPUs (AMD EPYC).", "Together these used 5.5 vCPU-minutes."]}}